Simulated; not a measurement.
{"fragment": "ZnCl", "formula": "ZnCl", "face": "Ir(111)", "about": "Part of a network of reactions for the thermal atomic layer deposition of Ir on itself. The slab was cut from the crystal at rev-vdW-DF2's lattice (a = 3.859 Å), and is 11.1 Å thick, with its lowest 67% of atoms held. In rev-vdW-DF2's tests of this slab with Cl, CO and an adatom, a finer k-mesh than the energies' moved an energy of adsorption by up to 0.02 eV (1.0%), a wider cell (where the site was the same) by 0.05 eV (2.3%), and more held layers by 0.06 eV (2.9%), where the percentages are of those energies' mean size.", "method": "Plane-wave PAW DFT. rev-vdW-DF2 made the structures and vibrations, from starts that learned potentials proposed, and r²SCAN+rVV10, optB88-vdW and RPBE are single points on those structures. optB88-vdW is close kin to rev-vdW-DF2, so their agreement shows little, and RPBE has no dispersion, so it binds large fragments too weakly. A star marks what is adsorbed. Each fragment is alone in its cell on a clean face, where a film that grows is crowded and rough. Energies are electronic, with no zero-point energy unless they say so. The slab is Ir96, with its lowest 64 atoms held, in a cell of 1.03 nm² by 27.5 Å, with a dipole correction. Its k-mesh is 2×2 shifted for structures and 3×3 shifted for energies, which are extrapolated from a Gaussian smearing of 0.2 eV. Each energy had a search for lower electronic states. rev-vdW-DF2's also tested for a magnet, and the other methods have spin only where it found one. Free molecules and solids were relaxed in rev-vdW-DF2 too, in cells and meshes of their own, and each method has one cutoff for them and the slab. Atoms count as bonded within 1.22 times the sum of their covalent radii plus 0.1 Å, and hollows of different stacking aren't told apart. Wavenumbers are with the slab held still, so by the reduced mass the stretch of a bond to one of its atoms is too low, by up to about half where that atom is much the lighter.", "search": "The learned potential PET-MAD relaxed 40 starts, which were made by docking it at random sites. It then tried 16 changes to the lowest. Another learned potential relaxed 48 more starts. DFT relaxed 4 of the proposed structures.", "known_errors": ["Against 9 binding energies of H, O and small molecules on Ru, Rh and Ir, derived from measurements, the mean absolute error was 0.33 eV (29% of the mean size) in rev-vdW-DF2, 0.49 (43%) in r²SCAN+rVV10, 0.33 (29%) in optB88-vdW and 0.29 (25%) in RPBE. In rev-vdW-DF2, all of them were too strong. RPBE's error is mostly that of NH₃ and two alkanes, which it binds too weakly or not at all. In rev-vdW-DF2, 7 differences between them of over 0.2 eV (0.61 on average) were 25% off, and 100% had the right sign. So rev-vdW-DF2 missed our pass mark (0.2 eV and 25%, with differences under 50% off and 85% right in sign). Trends between faces are barely tested. No measured case had a halogen, a precursor or a large ligand, or was on Mo or a compound.", "In all 26 whole reactions that were checked against tabulated enthalpies (of metal halides, carbonyls and RuO₄), all four methods put the way from the gaseous precursor to the film too far uphill, by a mean 1.6 to 1.9 eV a molecule (47% to 57% of the mean size). Their spread doesn't show this error, and how it's shared among the steps is unknown.", "A random 75 early fragments were searched again, about three times as hard and from another seed. In rev-vdW-DF2 that found a state over 0.1 eV lower (3% of a mean formation energy) in 6 of them, by at most 0.8 eV. The larger ones among them had had about 50 to 65 starts on PET-MAD, where later ones have 112."], "first_starts_that_became_something_else_on_PET-MAD": {"Zn* + Cl*": 2}, "formation_energy_eV": {"reaction": "Zn(solid) + HCl(g) → ZnCl* + 0.5 H2(g)", "rev-vdW-DF2": -1.76, "r²SCAN+rVV10": -1.9, "optB88-vdW": -1.82, "RPBE": -1.6, "range": "0.30 eV, 17% of their mean size (0.14 eV without RPBE)", "signs": "agree"}, "in_rev-vdW-DF2": {"bonded": "Zn to 3 Ir", "bonds_to_the_slab_Å": {"Zn1–Ir(s)": [2.62, 2.64, 2.64]}, "own_bonds_Å": {"Zn1–Cl2": 2.11}, "bader_charge_e": 0.19, "bader_charges_e": {"Zn1": 0.71, "Cl2": -0.52}, "work_function_eV": {"clean": 5.75, "with_it": 6.42}, "d_band_centre_of_the_bonded_atoms_when_clean_eV": -2.13, "largest_move_of_a_slab_atom_Å": 0.03, "wavenumbers_cm-1": "35 36 59 59 140 412", "poses_and_their_eV_above_it_on_the_structures_mesh": [["Zn to 3 Ir", 0.0], ["Zn to 3 Ir; Cl to 1 Ir", 0.22]], "structure_Å": "Zn1 0.00 0.00 2.11; Cl2 0.02 -0.01 4.21; Ir(s) -1.38 0.79 0.02; Ir(s) 0.01 -1.61 0.02; Ir(s) 1.40 0.79 0.02"}, "run_times": ["a search for a fragment's poses with the learned potential PET-MAD (98 atoms): 115 s on 16 vCPUs (AMD EPYC).", "relaxations with a learned potential, and not DFT (98 atoms): 7 s on one shared H100.", "rev-vdW-DF2 relaxation of a slab, 5 runs (96 to 98 atoms): 58 to 350 s each on 16 vCPUs (AMD EPYC, Intel Xeon).", "rev-vdW-DF2 single point on a slab, with a search for lower electronic states, 3 runs (96 to 98 atoms): 30 to 641 s each on 16 vCPUs (AMD EPYC, Intel Xeon).", "r²SCAN+rVV10 single point on a slab, with a search for lower electronic states, 2 runs (96 to 98 atoms): 206 to 241 s each on 16 vCPUs (AMD EPYC).", "optB88-vdW single point on a slab, with a search for lower electronic states, 2 runs (96 to 98 atoms): 52 to 68 s each on 16 vCPUs (AMD EPYC).", "RPBE single point on a slab, with a search for lower electronic states, 2 runs (96 to 98 atoms): 39 to 66 s each on 16 vCPUs (AMD EPYC).", "rev-vdW-DF2 force constants of an adsorbate by finite differences in the DFT code (98 atoms): 278 s on 16 vCPUs (AMD EPYC)."]}